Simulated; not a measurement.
{"material": "AlN with La on 16.7% of the cation sites, with the dopants in quasi-random arrangement 3, stress-free", "series": ["AlN with 8 La on cation sites, in a cell of 48 formula units, stress-free: the dopants' arrangement changes", "AlN with 8 X on cation sites, in a cell of 48 formula units, with the dopants in quasi-random arrangement 3, stress-free: the element X changes", "AlN with n La on cation sites, in a cell of 48 formula units, with the dopants in quasi-random arrangement 3, stress-free: the number n changes"], "method": "Plane-wave PAW DFT in our DFT code, with static nuclei, in a neutral periodic cell of 48 formula units, Al40La8N48. Structures were searched with the learned potential PET-MAD, which also proposed the steps, and relaxed on r²SCAN+rVV10's forces at the k-point (¼, ¼, ¼). Values in r²SCAN, PBEsol and LDA are each relaxed again in that functional, on its own lattice, and HSE06's are single points on the r²SCAN+rVV10 structures. Energies, gaps and charges are taken on four k-points that include Γ, after a search for lower electronic states, which also tries spin in the main method, and in the others if the gap is narrow. A gap is between the last filled and the first empty level there, a defect's included. The smooth cutoff is centred at 570 eV, or 510 eV in HSE06. The cell's size and c/a are free, and it keeps its hexagonal or cubic shape. The cations are in one fixed quasi-random arrangement. Coordinations are Hoppe's effective ones, with their weighted bond lengths. The layered structure is the wurtzite's own cell, relaxed with each column's mean buckling held at zero, so it needn't be a minimum. Rock salt and zinc blende have a quasi-random arrangement of their own. Two cells' levels are lined up by the mean electrostatic potential at their N atoms. There is no vibrational, surface or interface energy.", "known_errors": ["The checks against measurements give mean differences, for r²SCAN+rVV10 unless another method is named. Our marks were set beforehand. A value's is in brackets, and changes between compositions or stresses have to be within 50% of their size, with 80% going the right way.", "The lattice constant a, against AlScN and GaScN films: 0.8% off on 13 values (mark 1%); the changes are 31% off; 9 of 9 go the right way. This met our marks.", "The ratio c/a, against AlScN, AlBN, GaScN and ZnMgO films: 0.9% off on 20 values (mark 1.5%); the changes are 33% off; 12 of 12 go the right way. This met our marks.", "The HSE06 gap, against AlScN, AlBN, AlYN and ZnMgO films: 12% off on 13 values (mark 10%); the changes are 39% off; 7 of 8 go the right way. This missed our marks.", "The dopant's share past which rock salt is lower than wurtzite, against where it first appears in films: 33% off on 4 values (mark 25%). This missed our marks. It's 49% against 35 to 40% in AlScN, 37% against 58% in ZnMgO, and 19% against 30% in AlCrN.", "Other dopants weren't checked, nor the effects of vacancies or strain.", "VASP's r²SCAN+rVV10 differs by 1% on 7 energies (of 339 meV per formula unit on average).", "In undoped crystals, on 33 energies (of 350 meV per formula unit on average), the differences from the RPA are 3% for r²SCAN+rVV10, 5% for r²SCAN, 9% for PBEsol, 6% for LDA and 4% for HSE06.", "A doped cell's stress-free phases are searched twice, the second time harder. So a lower form may remain.", "Another quasi-random arrangement of the dopants changed 36 energies between phases by 5% on average, and 27 meV per formula unit at most."], "energy_over_the_wurtzite_phase_meV_per_formula_unit": {"layered hexagonal (held flat)": {"r²SCAN+rVV10": 280.1, "r²SCAN": 286.2, "PBEsol": 231.3, "LDA": 233.5, "HSE06": 275.3, "methods_agree_on_the_sign": "yes"}, "zinc blende": {"r²SCAN+rVV10": 28.0, "r²SCAN": 28.1, "PBEsol": 30.2, "LDA": 29.9, "HSE06": 33.4, "methods_agree_on_the_sign": "yes"}}, "lowest_of_these": {"r²SCAN+rVV10": "wurtzite", "r²SCAN": "wurtzite", "PBEsol": "wurtzite", "LDA": "wurtzite", "HSE06": "wurtzite"}, "changes": {"from": "AlN with La on 16.7% of the cation sites, stress-free", "the wurtzite phase's own energy, in meV per formula unit": {"r²SCAN+rVV10": 22.1, "r²SCAN": 22.4, "PBEsol": 19.4, "LDA": 19.9, "HSE06": 22.6, "methods_agree_on_the_sign": "yes"}, "the layered hexagonal (held flat) phase's energy over the wurtzite phase's, in meV per formula unit": {"r²SCAN+rVV10": -51.5, "r²SCAN": -50.7, "PBEsol": -45.7, "LDA": -49.8, "HSE06": -48.9, "methods_agree_on_the_sign": "yes"}, "the zinc blende phase's energy over the wurtzite phase's, in meV per formula unit": {"r²SCAN+rVV10": -27.9, "r²SCAN": -28.3, "PBEsol": -24.9, "LDA": -25.2, "HSE06": -29.0, "methods_agree_on_the_sign": "yes"}, "the wurtzite phase's gap, in eV": {"r²SCAN+rVV10": -0.16, "r²SCAN": -0.16, "PBEsol": -0.14, "LDA": -0.15, "HSE06": -0.16, "methods_agree_on_the_sign": "yes"}, "the wurtzite phase's last filled and first empty levels, in eV": {"HSE06": [0.16, -0.01]}}, "phases": {"wurtzite": {"search": "PET-MAD relaxed 51 starts, of which 51 kept this phase, and r²SCAN+rVV10 refined 2.", "r²SCAN+rVV10": {"a_A": 3.246, "c_A": 5.181, "c_over_a": 1.596, "mean_u": 0.383, "least_and_most_buckling_of_a_column_A": [0.11, 0.78], "volume_per_cation_site_A3": 23.64, "by_element": {"Al": {"coordination": 3.9, "bond_A": 1.917, "bader_charge_e": 2.48}, "La": {"coordination": 4.1, "bond_A": 2.336, "bader_charge_e": 1.8}, "N": {"coordination": 3.5, "bond_A": 1.923, "bader_charge_e": -2.37}}}, "r²SCAN": {"a_A": 3.252, "c_A": 5.189}, "PBEsol": {"a_A": 3.251, "c_A": 5.176}, "LDA": {"a_A": 3.225, "c_A": 5.137}, "gap_eV": {"r²SCAN+rVV10": 2.66, "r²SCAN": 2.68, "PBEsol": 2.12, "LDA": 2.21, "HSE06": 3.46}}, "layered hexagonal (held flat)": {"r²SCAN+rVV10": {"a_A": 3.459, "c_A": 4.427, "c_over_a": 1.28, "mean_u": 0.5, "least_and_most_buckling_of_a_column_A": [0.0, 0.0], "volume_per_cation_site_A3": 22.93, "by_element": {"Al": {"coordination": 4.1, "bond_A": 1.948, "bader_charge_e": 2.5}, "La": {"coordination": 4.6, "bond_A": 2.345, "bader_charge_e": 1.78}, "N": {"coordination": 3.7, "bond_A": 1.958, "bader_charge_e": -2.38}}}, "r²SCAN": {"a_A": 3.461, "c_A": 4.452}, "PBEsol": {"a_A": 3.477, "c_A": 4.372}, "LDA": {"a_A": 3.454, "c_A": 4.322}, "gap_eV": {"r²SCAN+rVV10": 2.16, "r²SCAN": 2.2, "PBEsol": 1.84, "LDA": 1.85, "HSE06": 2.85}, "last_filled_and_first_empty_levels'_shifts_from_the_wurtzite_phase_eV": {"HSE06": [0.32, -0.29]}}, "rock salt": {"search": "PET-MAD relaxed 27 starts, of which 0 kept this phase, and r²SCAN+rVV10 refined 2.", "not_found": "In r²SCAN+rVV10 it distorted past our own limit of 0.40 Å rms. It ended 0.60 Å rms from that lattice's sites. That end lies at +371.7 meV per formula unit from the wurtzite phase."}, "zinc blende": {"search": "PET-MAD relaxed 51 starts, of which 51 kept this phase, and r²SCAN+rVV10 refined 2.", "r²SCAN+rVV10": {"a_A": 4.556, "volume_per_cation_site_A3": 23.65, "by_element": {"Al": {"coordination": 3.9, "bond_A": 1.914, "bader_charge_e": 2.48}, "La": {"coordination": 4.0, "bond_A": 2.337, "bader_charge_e": 1.78}, "N": {"coordination": 3.5, "bond_A": 1.923, "bader_charge_e": -2.36}}}, "r²SCAN": {"a_A": 4.564}, "PBEsol": {"a_A": 4.56}, "LDA": {"a_A": 4.524}, "gap_eV": {"r²SCAN+rVV10": 2.75, "r²SCAN": 2.77, "PBEsol": 2.18, "LDA": 2.28, "HSE06": 3.54}, "last_filled_and_first_empty_levels'_shifts_from_the_wurtzite_phase_eV": {"HSE06": [-0.15, -0.06]}}}, "r²SCAN+rVV10_structure_of_the_wurtzite_phase": {"cell_A": [[9.739, 0.0, 0.0], [0.0, 11.246, 0.0], [0.0, 0.0, 10.361]], "fractional_positions": {"Al": "0.0062 0.9947 0.9917; 0.1588 0.2459 0.9961; 0.9911 0.1611 0.2379; 0.1603 0.4006 0.2433; 0.9934 0.9925 0.5068; 0.1650 0.2599 0.4907; 0.0057 0.1630 0.7487; 0.1630 0.4099 0.7479; 0.0077 0.4987 0.9929; 0.1510 0.7435 0.9856; 0.9919 0.6624 0.2450; 0.0022 0.4990 0.5055; 0.1524 0.7424 0.5231; 0.9965 0.6618 0.7529; 0.1667 0.9169 0.7640; 0.3437 0.0176 0.9945; 0.4999 0.2685 0.9862; 0.3397 0.1909 0.2321; 0.4887 0.4218 0.2372; 0.4987 0.2699 0.5084; 0.3316 0.1742 0.7600; 0.4964 0.4195 0.7497; 0.3180 0.4842 0.9895; 0.5116 0.9224 0.2592; 0.3268 0.4932 0.5129; 0.3216 0.6580 0.7544; 0.4982 0.9189 0.7664; 0.8383 0.2581 0.9800; 0.6804 0.0058 0.5239; 0.8481 0.2508 0.5214; 0.6673 0.1810 0.7287; 0.8383 0.4187 0.7509; 0.6635 0.5011 0.9861; 0.8493 0.7380 0.9966; 0.6653 0.6695 0.2545; 0.8343 0.9009 0.2541; 0.6778 0.4943 0.5092; 0.8470 0.7409 0.4959; 0.6757 0.6620 0.7551; 0.8466 0.9043 0.7446", "La": "0.1730 0.9276 0.2378; 0.3219 0.0243 0.5056; 0.4987 0.7401 0.0059; 0.3008 0.6439 0.2599; 0.5172 0.7543 0.5045; 0.6975 0.0170 0.9875; 0.6537 0.1518 0.2727; 0.8187 0.4242 0.2425", "N": "0.9660 0.0042 0.1740; 0.1564 0.2380 0.1834; 0.0024 0.1607 0.4358; 0.1612 0.4196 0.4351; 0.0035 0.9998 0.6915; 0.1684 0.2455 0.6808; 0.0006 0.1593 0.9323; 0.1563 0.4033 0.9312; 0.0254 0.5062 0.1791; 0.1280 0.7470 0.1625; 0.0050 0.6584 0.4363; 0.1396 0.8953 0.4606; 0.0043 0.4999 0.6915; 0.1584 0.7512 0.7086; 0.9991 0.6549 0.9323; 0.1770 0.9203 0.9538; 0.3808 0.0306 0.1832; 0.4967 0.2707 0.1680; 0.3404 0.2145 0.4162; 0.5065 0.4291 0.4372; 0.3325 0.0040 0.7260; 0.4879 0.2566 0.6901; 0.3309 0.1809 0.9415; 0.4936 0.4295 0.9296; 0.3189 0.4602 0.1709; 0.5013 0.7596 0.2501; 0.3094 0.6554 0.4871; 0.5270 0.9559 0.4364; 0.3279 0.4910 0.6954; 0.4974 0.7456 0.7390; 0.2976 0.6441 0.9384; 0.4915 0.9340 0.9400; 0.6764 0.9633 0.1983; 0.8425 0.2363 0.1611; 0.6739 0.1768 0.5050; 0.8412 0.4090 0.4710; 0.6735 0.9934 0.7076; 0.8495 0.2534 0.7025; 0.6640 0.2108 0.9121; 0.8379 0.4226 0.9432; 0.6200 0.5280 0.1654; 0.8304 0.7383 0.1872; 0.7063 0.6421 0.4294; 0.8323 0.9117 0.4474; 0.6657 0.4980 0.6932; 0.8346 0.7426 0.6803; 0.7004 0.6549 0.9293; 0.8762 0.8891 0.9213"}}, "run_times": ["one phase's search with PET-MAD, and its r²SCAN+rVV10 relaxations in our DFT code, 6 runs (96 atoms): 117 to 767 s each on 8 vCPUs (AMD EPYC, Intel Xeon).", "one route's r²SCAN+rVV10 relaxations and elastic bands in our DFT code, with starts and steps from PET-MAD (96 atoms): 1,381 s on 8 vCPUs (Intel Xeon).", "r²SCAN+rVV10 single points in our DFT code, with a search for lower electronic states and Bader charges (96 atoms): 1,490 s on 8 vCPUs (Intel Xeon).", "the phases, bands and saddle relaxed again in r²SCAN, in our DFT code, with steps from PET-MAD (96 atoms): 1,323 s on 8 vCPUs (Intel Xeon).", "r²SCAN single points in our DFT code, with a search for lower electronic states (96 atoms): 105 s on 8 vCPUs (Intel Xeon).", "the phases, bands and saddle relaxed again in PBEsol, in our DFT code, with steps from PET-MAD (96 atoms): 838 s on 8 vCPUs (Intel Xeon).", "PBEsol single points in our DFT code, with a search for lower electronic states (96 atoms): 301 s on 8 vCPUs (Intel Xeon).", "the phases, bands and saddle relaxed again in LDA, in our DFT code, with steps from PET-MAD (96 atoms): 1,230 s on 8 vCPUs (Intel Xeon).", "LDA single points in our DFT code, with a search for lower electronic states (96 atoms): 73 s on 8 vCPUs (Intel Xeon).", "HSE06 single points in our DFT code, with a search for lower electronic states (96 atoms): 1,840 s on 16 vCPUs (Intel Xeon)."]}